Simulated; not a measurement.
{"formula": "K4CdAs2", "space_group": "R-3m", "property": "phonon spectrum", "method": {"name": "harmonic phonons by finite displacements in r²SCAN+rVV10", "program": "The DFT code for the forces and phonopy 4.13 for the interpolation, with our own scripts for the force constants and sums", "known_error": "In our tests of r²SCAN on insulators without moments, the highest optical frequency at Γ, without any longitudinal shift, was typically 1.3% from the measured one (91 crystals) and the entropy at 298 K 1.2% (62), with nine in ten within about 6 and 4%, but one soft polar mode was 30% too low."}, "notes": ["The force constants are from frozen waves at 4 distinct wavevectors, on a superlattice that is at least 11 Å across.", "The LO–TO splitting is from Born charges and ε∞ found by perturbation theory with r²SCAN.", "The optical frequencies at Γ are without the shift of the longitudinal modes.", "The sums over the modes are given whether or not the crystal survives to each temperature, and leave out anharmonicity and thermal expansion.", "An instability between the calculated wavevectors could be missed, as could a weak one to a uniform strain.", "The Debye temperature is that of a Debye spectrum with the same mean frequency, and can lie far from the usual one, which rests on the sound waves.", "The dispersion's lines are in the reciprocal axes of the conventional cell, and run from Γ up to the wave that doubles the primitive cell. A point with * is interpolated, which is least sure for the lowest branches, and can make a real mode imaginary. At ζ = 0 the longitudinal modes have their shift for that direction.", "Wavevectors q are in the reciprocal axes of the conventional cell."], "caution": "The crystal's structure or ground state is in some doubt; see the notes after the results.", "structure": {"cell": {"a": 5.74, "c": 27.667}, "sites": [["K", "6c", 0, 0, 0.208], ["K", "6c", 0, 0, 0.391], ["Cd", "3a", 0, 0, 0], ["As", "6c", 0, 0, 0.0895]], "relaxed_in": "r²SCAN+rVV10", "starting_structure": "a measured one from the Crystallography Open Database"}, "values": {"has_imaginary_modes": false, "highest_frequency_cm-1": 276, "optical_frequencies_at_gamma_cm-1": [38, 38, 67, 73, 75, 75, 110, 110, 112, 116, 116, 117, 124, 124, 128, 128, 200, 261], "highest_longitudinal_frequency_at_gamma_cm-1": 276, "frequencies_at_zone_boundary_cm-1": {"q = (0, 0, 3/2)": [22, 22, 26, 26, 50, 73, 77, 77, 79, 107, 108, 108, 114, 119, 119, 124, 124, 128, 128, 207, 275], "q = (1/2, 0, 1/2)": [35, 44, 46, 54, 63, 72, 72, 87, 93, 96, 96, 97, 104, 114, 118, 134, 134, 135, 135, 196, 260], "q = (0, 1/2, 1)": [42, 47, 52, 54, 55, 72, 83, 83, 86, 90, 96, 104, 105, 112, 119, 124, 130, 138, 139, 197, 263]}, "dispersion_cm-1": {"(ζ, 0, 0)": {"ζ = 0": [0, 0, 0, 38, 38, 67, 73, 75, 75, 110, 112, 113, 116, 116, 117, 124, 128, 128, 149, 200, 261], "ζ = 3/8*": [33, 41, 47, 55, 58, 67, 73, 86, 89, 98, 99, 100, 105, 108, 120, 132, 132, 135, 140, 197, 260], "ζ = 3/4*": [37, 39, 40, 50, 57, 60, 72, 79, 90, 97, 98, 108, 110, 113, 117, 129, 130, 133, 138, 199, 267], "ζ = 9/8*": [21, 29, 37, 37, 47, 65, 74, 76, 84, 104, 106, 107, 115, 116, 118, 125, 129, 131, 133, 203, 272], "ζ = 3/2": [42, 47, 52, 54, 55, 72, 83, 83, 86, 90, 96, 104, 105, 112, 119, 124, 130, 138, 139, 197, 263]}, "(ζ, ζ, 0)": {"ζ = 0": [0, 0, 0, 38, 38, 67, 73, 75, 75, 110, 112, 113, 116, 116, 117, 124, 128, 128, 149, 200, 261], "ζ = 1/6*": [27, 36, 48, 53, 55, 60, 72, 78, 93, 97, 97, 102, 111, 115, 116, 131, 133, 133, 144, 198, 260], "ζ = 1/4*": [38, 46, 47, 56, 62, 75, 76, 85, 86, 89, 100, 101, 105, 115, 118, 128, 133, 134, 139, 197, 260], "ζ = 1/3*": [46, 47, 48, 60, 62, 74, 82, 83, 86, 91, 95, 99, 103, 114, 123, 127, 130, 134, 138, 196, 261], "ζ = 1/2": [42, 47, 52, 54, 55, 72, 83, 83, 86, 90, 96, 104, 105, 112, 119, 124, 130, 138, 139, 197, 263]}, "(0, 0, ζ)": {"ζ = 0": [0, 0, 0, 38, 38, 73, 75, 75, 75, 110, 110, 112, 116, 116, 124, 124, 128, 128, 131, 200, 276], "ζ = 3/8*": [6, 6, 18, 37, 37, 73, 75, 75, 75, 110, 110, 112, 117, 117, 124, 124, 128, 128, 128, 201, 276], "ζ = 3/4*": [12, 12, 34, 34, 34, 73, 76, 76, 76, 109, 109, 112, 118, 118, 122, 124, 124, 128, 128, 204, 276], "ζ = 9/8*": [18, 18, 29, 29, 46, 73, 76, 76, 78, 108, 108, 110, 115, 118, 118, 124, 124, 128, 128, 206, 275], "ζ = 3/2": [22, 22, 26, 26, 50, 73, 77, 77, 79, 107, 108, 108, 114, 119, 119, 124, 124, 128, 128, 207, 275]}}, "density_of_states": {"bin_width_cm-1": 20, "percent_of_modes": [0, 5, 18, 11, 18, 19, 18, 1, 0, 4, 1, 0, 0, 5]}, "mean_frequency_cm-1": 103, "mean_frequency_by_element_cm-1": {"K": 99, "Cd": 97, "As": 115}, "debye_temperature_of_the_mean_frequency_K": 198, "widest_gap_cm-1": 53, "branch_groups": [{"branches": 19, "range_cm-1": [0, 149], "kinetic_energy_percent": {"K": 63, "As": 24, "Cd": 13}}, {"branches": 1, "range_cm-1": [196, 207], "kinetic_energy_percent": {"As": 95}}, {"branches": 1, "range_cm-1": [260, 276], "kinetic_energy_percent": {"Cd": 53, "As": 47}}], "zero_point_energy_meV_per_atom": 19.2, "vibrational_free_energy_meV_per_atom": {"50 K": 18, "100 K": 10, "200 K": -20, "298 K": -62, "600 K": -235, "1000 K": -525}, "vibrational_entropy_J_per_K_mol_atoms": {"50 K": 8.7, "100 K": 20.7, "200 K": 36.1, "298 K": 45.7, "600 K": 62.9, "1000 K": 75.6}, "isochoric_heat_capacity_J_per_K_mol_atoms": {"50 K": 13.5, "100 K": 20.4, "200 K": 23.6, "298 K": 24.3, "600 K": 24.8, "1000 K": 24.9}, "isochoric_specific_heat_at_298_K_J_per_g_K": 0.407, "mean_on_site_force_constant_N_per_m": {"K": 25, "Cd": 104, "As": 77}, "rms_displacement_along_one_axis_at_298_K_Å": {"K": 0.181, "Cd": 0.152, "As": 0.15}, "rms_displacement_along_one_axis_at_0_K_Å": {"K": 0.071, "Cd": 0.049, "As": 0.053}, "rms_displacement_by_axis_at_298_K_Å": {"K": {"c": 0.207, "perpendicular to c": 0.167}, "Cd": {"c": 0.135, "perpendicular to c": 0.16}, "As": {"c": 0.135, "perpendicular to c": 0.157}}}, "ground_state": {"method": "r²SCAN+rVV10", "program": "dft", "energy_above_hull_meV_per_atom": 0, "magnetic_order": "none"}, "notes_on_the_results": {"notes": ["The zone's boundary is listed only where a wave doubles the cell. The softest mode there has 57% of its kinetic energy on As and 43% on K, and moves the atoms mostly perpendicular to c.", "The remaining notes are on the crystal's structure and ground state.", "At its size, the gap in r²SCAN+rVV10 is typically 20 to 40% too narrow, by our tests, and can be under half the real one."]}, "run_times": {"this_property": ["r²SCAN+rVV10 single point (7 atoms, 256 k-points): 22 s on 4 vCPUs (AMD EPYC).", "r²SCAN+rVV10 single point, 28 runs: from 21 s (7 atoms, 256 k-points) to 52 s (14 atoms, 128 k-points) on 16 vCPUs (AMD EPYC), summing to 17 min.", "r²SCAN DFPT permittivity and Born charges with their ground state (7 atoms, 108 k-points, further k-points of its own for the field's response): 26 s on 16 vCPUs (AMD EPYC).", "phonopy, phonon spectrum and thermal properties from given force constants (7 atoms): 2 s on 4 vCPUs (AMD EPYC).", "phonopy, phonon density of states from given force constants (7 atoms): 2 s on 4 vCPUs (AMD EPYC).", "phonopy, phonon dispersion from given force constants (7 atoms): 1 s on 4 vCPUs (AMD EPYC).", "Together these used 4.7 vCPU-hours."]}}